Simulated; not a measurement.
{"formula": "ScAl7N8", "space_group": "Cm", "property": "point defect", "of": {"defect": "Tm on Sc's site"}, "method": {"name": "r²SCAN supercell at one k-point, searched from several starting structures in PBEsol, corrected for its size, and set against HSE06's band edges, with the energies of the states that are stable or nearly so from a larger supercell of 128 atoms, with the 4f electrons of Tm held in the core, as many as Tm³⁺ has", "program": "VASP 6.6.1, with our DFT code for the band edges and the permittivity, and pydefect 0.10.1 for the correction", "known_error": "This sort of defect wasn't checked systematically, but donors' levels deeper than 0.1 eV were 0.4 eV from measured ones on average, and anion vacancies' 0.6 eV; any level at which the 4f shell of Tm gains or loses an electron is missing, and so is any charge that needs one, and localised holes were up to 0.8 eV too deep; formation energies were 0.5 eV off for Schottky and Frenkel pairs, nearly all in halides, and a like calculation of neutral oxygen vacancies was 0.8 eV off; those tests had no larger supercell."}, "notes": ["Charges from +2 to −2 were calculated, in a supercell of 64 atoms whose images lie 9.8 Å apart. There, at one mean-value k-point, away from Γ, VASP relaxed 21 defect structures with PBEsol, and then, with r²SCAN, the best at each charge that the defect held. A relaxation stops, often at its first step in the second functional, once it is predicted to gain under 4 meV more in the first or 8 meV in the second, and that gain is counted. One that runs out of steps may have up to 50 meV left. The size correction (after Kumagai and Oba) uses a static permittivity of 8.4 to 10.0 by axis.", "The 4f electrons of Tm are held in the core, so any band edge, level or trapping that they would bring is left out.", "An electron that might trap itself beside it wasn't sought. Only the nearest neighbours are listed, so longer bonds may be left out. HSE06 often makes so wide a gap too narrow, by a few tenths of an eV or, in the widest, by over 2 eV, so levels may lie further from one edge or both than is given, and one just inside the true gap may be missed. The edges' error also passes into the formation energies of charged states, and of those with a shallow or localised carrier.", "The remaining notes are on the crystal's structure and ground state.", "The gap in r²SCAN is typically 20 to 30% too narrow, by our tests."], "caution": "Some of these results are doubtful; see the notes after them.", "values": {"host_band_gap_eV": 5.35, "stable_charges": [1, 0], "transition_levels": [{"charges": "+1/0", "above_valence_band_eV": 0.73, "below_conduction_band_eV": 4.62, "kind": "hole localised at the defect"}], "formation_energy_with_fermi_level_at_valence_band_top_eV": {"+1": -0.03, "0": 0.69, "-1": 6.3, "-2": 12.11}, "formation_energy_with_fermi_level_in_mid_gap_eV": 0.69, "growth_for_these_energies": {"favours_the_defect": "most", "chemical_potentials_from_elements_at_0_K_eV": {"Tm": -3.24, "Sc": -3.33}, "in_equilibrium_with": ["the phases into which the crystal would decompose, in its place", "solid AlN from the Materials Project", "solid TmN from the Materials Project"]}, "unpaired_electrons_outside_4f_shells": {"+1": 1, "0": 0}, "capture_of_a_carrier": {"charge_before": 1, "captures": "electron", "zero_phonon_line_eV": 4.62, "relaxation_energy_eV": 0.65, "mean_phonon_energy_meV": 71, "huang_rhys_factor": 9.2, "classical_barrier_to_nonradiative_capture_eV": 6.01, "emission_peak_if_radiative_eV": 3.97, "emission_width_at_300_K_eV": 0.54}}, "structure": {"cell": {"a": 10.037, "b": 6.321, "c": 7.426, "beta": 132.42}, "sites": [["Sc", "2a", 0, 0, 0], ["Al", "2a", 0.0914, 0, 0.6677], ["Al", "2a", 0.5068, 0, 0.0055], ["Al", "2a", 0.5827, 0, 0.6645], ["Al", "4b", 0.2544, 0.253, 0.5017], ["Al", "4b", 0.3413, 0.2476, 0.1728], ["N", "2a", 0.2063, 0, 1.0004], ["N", "2a", 0.2828, 0, 0.6683], ["N", "2a", 0.7004, 0, 0.0034], ["N", "2a", 0.762, 0, 0.6476], ["N", "4b", 0.0329, 0.2643, 0.1804], ["N", "4b", 0.4455, 0.2523, 0.5033]], "relaxed_in": "r²SCAN", "starting_structure": "an ordered model of a disordered alloy, made by putting other elements into a structure from the Materials Project or the Crystallography Open Database and relaxing it with the learned potential PET-OMat"}, "ground_state": {"method": "r²SCAN", "program": "our DFT code", "energy_above_hull_meV_per_atom": 84, "magnetic_order": "none"}, "notes_on_the_results": {"notes": ["Aligned by the mean electrostatic potential, HSE06's valence-band top lies 0.64 eV below r²SCAN's, and its conduction-band bottom 0.03 eV above r²SCAN's, whose gap is 4.67 eV with the supercell's settings. Unless it is said below, a deep level stays put while those edges move, so its depth changes by that edge's shift.", "With r²SCAN, VASP also relaxed the states that are stable or nearly so in a larger supercell, of 128 atoms whose images lie 11.9 Å apart, and corrected them likewise. That changed their energies by −0.01 eV at +1 with the hole trapped, +0.01 eV at 0 and +0.09 eV at −1. The results include those changes, while the structures, the relaxation that follows a capture and any other state's energy are the first cell's. Counting from the valence-band top, the first cell alone gave (+1/0) at 0.71 eV.", "At the level (+1/0) the hole is localised on and around one N (one with 3 Al and 1 Tm neighbours). Its energy is taken from the orbital that it empties, in the distorted cell with that orbital filled, since r²SCAN would spread it out, and moves with the valence-band top from r²SCAN to HSE06. No negative state was found to be stable in the gap (though the crossing (0/−1) lies only 0.26 eV inside the conduction band).", "At a charge of 0, it has 4 N at 2.12 to 2.17 Å, where Sc had 4 N at 2.02 to 2.07 Å. At a charge of +1 the defect has the localised hole. 42% of its orbital is on one N, with 30% on one Tm and 12% in all on two more N nearby. The first N's 3 bonds to Al, of 1.86 Å, lengthen by between 0.05 and 0.08 Å, and its bond to Tm, of 2.12 Å, lengthens by 0.03 Å.", "These energies put the crystal 84 meV per atom above its competing phases of other formulas, so it is taken as level with them, which narrows the chemical potentials' range or fixes them.", "At a charge of +1 the defect can capture an electron from the conduction-band bottom, which frees 4.62 eV. The atoms then move, by 1.8 amu^½ Å in mass-weighted distance, and give 0.65 eV to phonons, so the emission peaks at 3.97 eV. Of that relaxation, 0.21 eV is the correction for the cell's size, mostly for the ions' polarisation beyond it. The motion and its forces are only those within the cell. By the forces that set off that motion, the phonons' mean energy is 71 meV, and so the Huang–Rhys factor is 9.2. That makes the band 0.51 eV wide at half its height in the cold, and 0.54 eV at 300 K. The two states' parabolas cross 6.0 eV up, which is the classical barrier to capture without light. Any error in HSE06's gap passes into these energies. Stiff modes rule the phonons' mean energy, so the Huang–Rhys factor is a lower bound. This isn't the light of a transition within Tm's own d or f shells, which wasn't calculated. In our tests in GaN, this method's emission peaks were 0.15 to 0.9 eV too low.", "By this method a hole also traps itself in the perfect crystal, by 0.41 eV, so no more than the rest of its depth binds it to the defect.", "N₂ is taken as no richer than at 1000 K and 1 bar, and all else is at 0 K. With the Fermi level less than 0.03 eV above the valence-band top its energy is below zero, so it would form until it had pushed the Fermi level back. No growth is in equilibrium with so unstable a crystal. Its own atoms' chemical potentials are on average 0.08 eV higher than those that are used, and one element's may be several times that, which would shift the formation energies, but not the levels."]}, "run_times": {"this_property": ["Our DFT code, r²SCAN single point (16 atoms, 63 k-points): 8 s on 4 vCPUs (AMD EPYC).", "Our DFT code, HSE06 single point with band energies (16 atoms, 32 k-points, bands at 3 k-points): 47 s on 16 vCPUs (AMD EPYC).", "Our DFT code, r²SCAN single point with band energies (16 atoms, 108 k-points, bands at 4 k-points): 12 s on 4 vCPUs (AMD EPYC).", "Our DFT code, r²SCAN DFPT Γ-point phonons, permittivity and Born charges with their ground state (16 atoms, 63 k-points, 63-point k-mesh for the density and further k-points of its own for the field's response): 95 s on 16 vCPUs (Intel Xeon).", "pydefect, finite-size charge corrections, 31 runs: 1 to 3 s each on 4 vCPUs, summing to 65 s.", "Its runs, timed or not, include those on the perfect crystal, and any on an element, but not those behind its hull of competing phases."]}}